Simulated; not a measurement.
{"formula": "Au2Sb", "space_group": "C2/m", "property": "electric field gradients and quadrupole couplings", "method": {"name": "r²SCAN", "program": "dft", "known_error": "These runs use's own PAW data, which differ from the ground state's."}, "notes": ["The gradients are for atoms at rest. Vzz is the tensor's principal value of largest size. A coupling is the size of eQVzz/h, for the isotope's tabulated quadrupole moment Q (Stone, IAEA, INDC(NDS)-0833, 2021). A site's number counts its element's sites in the structure's order.", "Spin–orbit coupling is left out, which can move the gradients at and beside Au and Sb. In our tests it moved some heavy elements' by next to nothing, and Bi's in Bi₂Se₃ by over half."], "caution": "Some of these results are doubtful; see the notes after them.", "structure": {"cell": {"a": 11.692, "b": 3.853, "c": 6.251, "beta": 111.03}, "sites": [["Au", "4i", 0.0832, 0, 0.3527], ["Au", "4i", 0.3958, 0, 0.2802], ["Sb", "4i", 0.3047, 0, 0.814]], "relaxed_in": "r²SCAN", "starting_structure": "a calculated one from the Alexandria database"}, "values": {"sites": {"Au1": {"Vzz_1e21_V_per_m2": 7.71, "asymmetry": 0.59, "Vzz_axis": "at 86° to its shortest bond (to Sb)", "isotope": "197Au", "quadrupole_coupling_size_MHz": 102, "highest_NQR_line_MHz": 53.9}, "Au2": {"Vzz_1e21_V_per_m2": -14.8, "asymmetry": 0.48, "Vzz_axis": "towards a neighbouring Au", "isotope": "197Au", "quadrupole_coupling_size_MHz": 196, "highest_NQR_line_MHz": 102}, "Sb": {"Vzz_1e21_V_per_m2": -4.59, "asymmetry": 0.13, "isotope": "121Sb", "quadrupole_coupling_size_MHz": 60.3, "highest_NQR_line_MHz": 18.0}}}, "ground_state": {"method": "r²SCAN", "program": "dft", "energy_above_hull_meV_per_atom": 49, "magnetic_order": "none"}, "notes_on_the_results": {"notes": ["By Löwdin's projections in the DFT code, Au1's d orbitals hold 9.69 electrons, and dxy + dx²−y² − (dxz + dyz)/2 − dz² is −0.10, with z along the axis of Vzz; Au2's d orbitals hold 9.69 electrons, and dxy + dx²−y² − (dxz + dyz)/2 − dz² is +0.05, with z along the axis of Vzz. These counts move charge from anions to cations, so they compare only between sites with like neighbours, and to about 0.03 electron. A positive imbalance makes Vzz more positive, but uneven p orbitals, which aren't counted, often outweigh it.", "The gradient at Au1 and Au2 is less sure than the known error says. Those of linear gold(I) were 11 to 38% too small, and those of square-planar gold(III) up to 1.9 mm/s off, most of all where the measured one is near zero.", "At Sb, a coarser mesh of k-points may change the gradient by up to a quarter, or by 0.04 × 10²¹ V/m² where it is small.", "The remaining notes are on the crystal's structure and ground state.", "Another structure of this formula, one from Alexandria in space group Pnma, lies 9 meV per atom below the crystal."]}, "run_times": {"this_property": ["r²SCAN single point with electric field gradients (6 atoms, 3,159 k-points): 29 s on 16 vCPUs (Intel Xeon).", "r²SCAN single point with electric field gradients on a coarser k-mesh as a check (6 atoms, 1,470 k-points): 52 s on 4 vCPUs (Intel Xeon).", "r²SCAN single point (6 atoms, 784 k-points): 42 s on 4 vCPUs (AMD EPYC).", "Together these used 14 vCPU-minutes."]}}